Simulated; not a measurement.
{"fragment": "SiH3N(C(CH3)(NCH3))(CH3)", "formula": "SiC4H12N2", "face": "CoSi(100)", "about": "Part of a network of reactions for the thermal atomic layer deposition of CoSi on itself. The slab was cut from the crystal at rev-vdW-DF2's lattice (a = 4.419 Å), and is 7.5 Å thick, with its lowest 50% of atoms held and Co and Si outermost. In rev-vdW-DF2 it had the lowest surface energy, by only 1 to 3%, of 29 endings of 6 low-index faces that aren't polar, each in its smallest cell, at chemical potentials midway between those of the film's equilibria with its two neighbouring solids. In rev-vdW-DF2's tests of this slab with Cl, CO and an adatom, a finer k-mesh than the energies' moved an energy of adsorption by up to 0.008 eV (0.5%), a wider cell (where the site was the same) by 0.005 eV (0.3%), and more held layers by 0.01 eV (0.7%), where the percentages are of those energies' mean size. The clean slab has no moment in rev-vdW-DF2, but r²SCAN+rVV10 has a magnetic state that is 20 meV an atom lower, which isn't used.", "method": "Plane-wave PAW DFT. rev-vdW-DF2 made the structures and vibrations, from starts that learned potentials proposed, and r²SCAN+rVV10, optB88-vdW and RPBE are single points on those structures. optB88-vdW is close kin to rev-vdW-DF2, so their agreement shows little, and RPBE has no dispersion, so it binds large fragments too weakly. A star marks what is adsorbed. Each fragment is alone in its cell on a clean face, where a film that grows is crowded and rough. Energies are electronic, with no zero-point energy unless they say so. The slab is Co48Si48, with its lowest 48 atoms held, in a cell of 1.17 nm² by 25 Å, with a dipole correction. Its k-mesh is 2×2 shifted for structures and 3×3 for energies, which are extrapolated from a Gaussian smearing of 0.2 eV. Each energy had a search for lower electronic states. rev-vdW-DF2's also tested for a magnet, and the other methods have spin only where it found one. Free molecules and solids were relaxed in rev-vdW-DF2 too, in cells and meshes of their own, and each method has one cutoff for them and the slab. Atoms count as bonded within 1.22 times the sum of their covalent radii plus 0.1 Å, and hollows of different stacking aren't told apart. Wavenumbers are with the slab held still, so by the reduced mass the stretch of a bond to one of its atoms is too low, by up to about half where that atom is much the lighter.", "search": "The learned potential PET-MAD relaxed 112 starts, which were made by bringing the free molecule down onto the face, and as that could put its centre on the slab, 72 more that were docked. It then tried 96 changes to the lowest. Another learned potential relaxed 144 more starts. DFT relaxed 5 of the proposed structures.", "known_errors": ["Against 9 binding energies of H, O and small molecules on Ru, Rh and Ir, derived from measurements, the mean absolute error was 0.33 eV (29% of the mean size) in rev-vdW-DF2, 0.49 (43%) in r²SCAN+rVV10, 0.33 (29%) in optB88-vdW and 0.29 (25%) in RPBE. In rev-vdW-DF2, all of them were too strong. RPBE's error is mostly that of NH₃ and two alkanes, which it binds too weakly or not at all. In rev-vdW-DF2, 7 differences between them of over 0.2 eV (0.61 on average) were 25% off, and 100% had the right sign. So rev-vdW-DF2 missed our pass mark (0.2 eV and 25%, with differences under 50% off and 85% right in sign). Trends between faces are barely tested. No measured case had a halogen, a precursor or a large ligand, or was on Mo or a compound.", "A random 75 early fragments were searched again, about three times as hard and from another seed. In rev-vdW-DF2 that found a state over 0.1 eV lower (3% of a mean formation energy) in 6 of them, by at most 0.8 eV. The larger ones among them had had about 50 to 65 starts on PET-MAD, where later ones have 112."], "first_starts_that_became_something_else_on_PET-MAD": {"SiH2N(C(CH3)(NCH3))(CH3)* + H*": 23, "[CH3][N]1[SiH3]2[N]([CH3])[C]12[CH3]*": 8, "[CH3][N]1[SiH]2[N]([CH3])[C]12[CH3]* + 2 H*": 4, "cyclo[C(CH3)N(CH3)SiH3N(CH3)]*": 1, "others": 3}, "adsorption_energy_eV": {"reaction": "SiH3N(C(CH3)(NCH3))(CH3)(g) → SiH3N(C(CH3)(NCH3))(CH3)*", "rev-vdW-DF2": -2.73, "r²SCAN+rVV10": -3.07, "optB88-vdW": -2.65, "RPBE": -1.03, "range": "2.04 eV, 86% of their mean size (0.42 eV without RPBE)", "signs": "agree"}, "formation_energy_eV": {"reaction": "4 CH4(g) + 2 NH3(g) + SiH4(g) → SiH3N(C(CH3)(NCH3))(CH3)* + 7 H2(g)", "rev-vdW-DF2": 1.54, "r²SCAN+rVV10": 1.8, "optB88-vdW": 1.53, "RPBE": 4.24, "range": "2.71 eV, 119% of their mean size (0.27 eV without RPBE)", "signs": "agree"}, "desorption": {"about": "Whole, by detailed balance with an ideal gas, assuming that every collision sticks with no barrier, on 15 sites a nm². It may react sooner. The adsorbate's atoms vibrate harmonically on a rigid slab, with imaginary modes and those under 50 cm⁻¹ raised to that, which understates the entropy of what is loosely bound.", "°C": [200, 300, 400], "rev-vdW-DF2_zero_point_change_on_adsorbing_eV": 0.04, "free_energy_of_adsorption_at_10_Pa_eV": {"rev-vdW-DF2": [-1.11, -0.78, -0.45], "r²SCAN+rVV10": [-1.45, -1.12, -0.79], "optB88-vdW": [-1.03, -0.7, -0.37], "RPBE": [0.59, 0.92, 1.25]}, "log10_rate_constant_per_s": {"rev-vdW-DF2": [-8.0, -3.0, 0.4], "r²SCAN+rVV10": [-11.6, -6.0, -2.1], "optB88-vdW": [-7.1, -2.3, 1.0], "RPBE": [10.1, 11.9, 13.1], "range": [21.7, 17.9, 15.2], "range_without_RPBE": [4.5, 3.7, 3.1]}}, "in_rev-vdW-DF2": {"bonded": "N to 1 Co; N to 1 Si; Si to 1 Co and 1 Si; H to 1 Co", "bonds_to_the_slab_Å": {"N5–Co(s)": [1.95], "N11–Si(s)": [2.02], "Si16–Co(s)": [2.18], "Si16–Si(s)": [2.74], "H17–Co(s)": [1.52]}, "own_bonds_Å": {"C1–N5": 1.47, "N5–C6": 1.3, "C6–C7": 1.5, "C6–N11": 1.43, "N11–C12": 1.49, "N11–Si16": 1.93, "Si16–H17": 1.81, "Si16–H18": 1.5, "Si16–H19": 1.5}, "bader_charge_e": -0.21, "bader_charges_e": {"C1": 0.3, "N5": -1.09, "C6": 0.94, "C7": 0.02, "N11": -1.46, "C12": 0.28, "Si16": 2.16}, "work_function_eV": {"clean": 4.79, "with_it": 3.52}, "d_band_centre_of_the_bonded_atoms_when_clean_eV": -1.05, "largest_move_of_a_slab_atom_Å": 0.18, "wavenumbers_cm-1": "67 80 111 120 139 165 189 208 228 245 279 320 333 347 357 378 436 502 563 577 643 747 774 788 849 919 948 988 1009 1065 1074 1098 1115 1135 1232 1353 1377 1397 1411 1418 1421 1430 1443 1449 1573 1812 2069 2097 2921 2926 2939 2984 2999 3005 3011 3039 3047", "poses_and_their_eV_above_it_on_the_structures_mesh": [["N to 1 Co; N to 1 Si; Si to 1 Co and 1 Si; H to 1 Co", 0.0], ["N to 1 Co; N to 1 Si; Si to 1 Co and 1 Si; H to 1 Co", 0.03], ["N to 1 Si; Si to 1 Co; H to 1 Co", 0.28]], "structure_Å": "C1 0.00 0.00 2.69; H2 0.97 0.37 3.06; H3 -0.69 -0.10 3.54; H4 -0.40 0.74 1.99; N5 0.18 -1.28 1.99; C6 0.51 -2.30 2.73; C7 0.68 -2.23 4.22; H8 1.30 -1.37 4.50; H9 -0.30 -2.10 4.72; H10 1.15 -3.14 4.61; N11 0.78 -3.55 2.09; C12 -0.07 -4.65 2.62; H13 0.23 -5.59 2.13; H14 0.06 -4.75 3.71; H15 -1.12 -4.45 2.37; Si16 2.66 -3.99 2.13; H17 4.16 -4.50 1.26; H18 3.19 -2.73 2.75; H19 2.63 -5.01 3.24; Co(s) -0.02 -1.33 0.05; Si(s) 0.93 -3.45 0.08; Co(s) 3.20 -4.48 0.08"}, "doubts": ["Some of these results are doubtful; see the notes after them."], "notes_on_the_results": {"doubts": ["In DFT 2 of its 5 starts didn't stay whole, and the lowest of those became SiH2N(C(CH3)(NCH3))(CH3)* + H*, so this minimum may be a high and short-lived one, whose energy is no guide to how strongly the face binds it."]}, "run_times": ["a search for a fragment's poses with the learned potential PET-MAD (115 atoms): 1,694 s on 16 vCPUs (AMD EPYC).", "relaxations with a learned potential, and not DFT (115 atoms): 51 s on one shared H100.", "rev-vdW-DF2 relaxation of a slab, 6 runs (96 to 115 atoms): 26 to 943 s each on 16 vCPUs (AMD EPYC, Intel Xeon).", "rev-vdW-DF2 single point on a slab, with a search for lower electronic states, 3 runs (96 to 115 atoms): 18 to 388 s each on 16 vCPUs (AMD EPYC).", "r²SCAN+rVV10 single point on a slab, with a search for lower electronic states, 2 runs (96 to 115 atoms): 155 to 173 s each on 16 vCPUs (AMD EPYC).", "optB88-vdW single point on a slab, with a search for lower electronic states, 2 runs (96 to 115 atoms): 42 to 43 s each on 16 vCPUs (AMD EPYC).", "RPBE single point on a slab, with a search for lower electronic states, 2 runs (96 to 115 atoms): 36 to 127 s each on 16 vCPUs (AMD EPYC, Intel Xeon).", "rev-vdW-DF2 force constants of an adsorbate by finite differences in the DFT code, 4 runs (115 atoms): 305 to 1,647 s each on 16 vCPUs (AMD EPYC, Intel Xeon)."]}